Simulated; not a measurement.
{"formula": "GeS", "space_group": "P2_1/m", "property": "electric field gradients and quadrupole couplings", "method": {"name": "r²SCAN+rVV10", "program": "dft", "known_error": "In our tests on 74 crystals, 83 quadrupole couplings of various elements lay typically 10% from the measured ones, and within 25% four times in five, though small ones can be far off."}, "notes": ["The gradients are for atoms at rest. Vzz is the tensor's principal value of largest size. A coupling is the size of eQVzz/h, for the isotope's tabulated quadrupole moment Q (Stone, IAEA, INDC(NDS)-0833, 2021)."], "caution": "Some of these results are doubtful; see the notes after them.", "structure": {"cell": {"a": 4.495, "b": 3.636, "c": 5.639, "beta": 110.66}, "sites": [["Ge", "2e", 0.2421, 0.25, 0.389], ["S", "2e", 0.1326, 0.25, 0.7771]], "relaxed_in": "r²SCAN+rVV10", "starting_structure": "a calculated one from the Alexandria database"}, "values": {"sites": {"Ge": {"Vzz_1e21_V_per_m2": -8.46, "asymmetry": 0.53, "isotope": "73Ge", "quadrupole_coupling_size_MHz": 40.1, "highest_NQR_line_MHz": 6.53}, "S": {"Vzz_1e21_V_per_m2": -3.42, "asymmetry": 0.81, "Vzz_axis": "at 63° to its shortest bond (to Ge)", "isotope": "33S", "quadrupole_coupling_size_MHz": 5.74, "highest_NQR_line_MHz": 3.17}}}, "ground_state": {"method": "r²SCAN+rVV10", "program": "dft", "energy_above_hull_meV_per_atom": 50, "magnetic_order": "none"}, "notes_on_the_results": {"notes": ["By Löwdin's projections, S's p orbital along the axis of Vzz holds 1.57 electrons, and the two across it 1.43 each on average. These counts move charge from anions to cations, so they compare only between sites with like neighbours, and to about 0.03 electron. In our tests an imbalance of under 0.2 electron followed the gradient poorly.", "Where the asymmetry is near 1, Vzz's sign and axis say little.", "The remaining notes are on the crystal's structure and ground state.", "Another structure of this formula, a measured one (COD 2107064) in space group Pnma, whose strongest bonds, judged by their lengths, form layers, lies 30 meV per atom below the crystal.", "In r²SCAN+rVV10, a gap as narrow as this crystal's is often half the real one, or less."]}, "run_times": {"this_property": ["r²SCAN+rVV10 single point with electric field gradients (4 atoms, 420 k-points): 10 s on 4 vCPUs (AMD EPYC).", "r²SCAN+rVV10 single point (4 atoms, 420 k-points): 8 s on 4 vCPUs (AMD EPYC).", "Together these used 72 vCPU-seconds."]}}